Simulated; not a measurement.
{"formula": "Fe2SeS", "space_group": "P4mm", "property": "phonon spectrum", "method": {"name": "harmonic phonons by finite displacements in r²SCAN+rVV10", "program": "The DFT code for the forces and phonopy 4.13 for the interpolation, with our own scripts for the force constants and sums", "known_error": "In our tests of r²SCAN on magnetic insulators, mostly with a U, the highest optical frequency at Γ, without any longitudinal shift, was typically 1% from the measured one and at worst 35% (17 crystals), and the entropy, which lacks the spins' part, up to 22% too low (4)."}, "notes": ["The force constants are from frozen waves at 6 distinct wavevectors, on a superlattice that is at least 7 Å across.", "Its magnetic state has less symmetry than its space group, as has any distortion that comes with it, which can split modes, and where it makes two kinds of one named point, the softer is listed.", "The LO–TO splitting is from Born charges and ε∞ found by perturbation theory with PBEsol+U, on the crystal as relaxed in PBEsol+U, with a U of 3.5 eV on Fe, so the longitudinal modes and the highest frequency are less sure than the rest.", "The optical frequencies at Γ are without the shift of the longitudinal modes.", "The sums over the modes are given whether or not the crystal survives to each temperature, and leave out anharmonicity, thermal expansion and the spins' part.", "An instability between the calculated wavevectors could be missed, as could a weak one to a uniform strain.", "The Debye temperature is that of a Debye spectrum with the same mean frequency, and can lie far from the usual one, which rests on the sound waves.", "The dispersion's lines are in the reciprocal axes of the conventional cell, and run from Γ up to the wave that doubles the primitive cell. A point with * is interpolated, which is least sure for the lowest branches, and can make a real mode imaginary. At ζ = 0 the longitudinal modes have their shift for that direction. On a superlattice under 10 Å across, a low mode with * can be off by half or more, as one was in our test of HfVGe. The moments make some equivalent directions unlike. Each line is only one of those, and its indices don't say which.", "The remaining notes are on the crystal's structure and ground state.", "In square sheets of Fe in tetrahedra, r²SCAN gives moments that are too large, and often a gap. Real crystals with such sheets are mostly metals, with smaller moments or, as in FeSe and LiFeAs, no magnetic order.", "r²SCAN+rVV10 can choose the wrong magnetic order, or give one to a crystal that really has none."], "caution": "Some of these results are doubtful; see the notes after them.", "values": {"has_imaginary_modes": false, "highest_frequency_cm-1": 354, "optical_frequencies_at_gamma_cm-1": [130, 148, 186, 228, 243, 249, 321, 327, 345], "highest_longitudinal_frequency_at_gamma_cm-1": 354, "frequencies_at_zone_boundary_cm-1": {"Z": [35, 35, 53, 128, 144, 187, 219, 242, 250, 324, 326, 345], "R": [70, 71, 97, 126, 185, 187, 228, 253, 256, 307, 320, 336], "M": [75, 82, 132, 166, 174, 204, 205, 206, 286, 304, 309, 343], "A": [76, 90, 131, 166, 174, 203, 204, 205, 285, 305, 311, 341], "X": [78, 82, 97, 126, 183, 184, 228, 253, 253, 307, 319, 337]}, "dispersion_cm-1": {"(ζ, 0, 0)": {"ζ = 0": [0, 0, 0, 131, 148, 186, 228, 246, 256, 321, 329, 350], "ζ = 1/8*": [25, 32, 42, 133, 150, 187, 225, 247, 256, 319, 328, 348], "ζ = 1/4*": [49, 61, 72, 134, 160, 190, 221, 249, 257, 314, 325, 344], "ζ = 3/8*": [68, 81, 88, 130, 172, 191, 222, 252, 255, 309, 321, 339], "ζ = 1/2": [78, 82, 97, 126, 183, 184, 228, 253, 253, 307, 319, 337]}, "(ζ, ζ, 0)": {"ζ = 0": [0, 0, 0, 131, 148, 186, 228, 243, 256, 321, 327, 354], "ζ = 1/8*": [25, 29, 67, 136, 152, 184, 223, 243, 261, 318, 322, 353], "ζ = 1/4*": [51, 55, 113, 150, 163, 178, 215, 241, 270, 311, 312, 350], "ζ = 3/8*": [69, 75, 129, 168, 170, 182, 209, 227, 280, 305, 310, 345], "ζ = 1/2": [75, 82, 132, 166, 174, 204, 205, 206, 286, 304, 309, 343]}, "(0, 0, ζ)": {"ζ = 0": [0, 0, 0, 130, 148, 186, 228, 243, 249, 326, 327, 345], "ζ = 1/8*": [13, 13, 19, 130, 147, 186, 227, 243, 249, 326, 327, 345], "ζ = 1/4*": [24, 25, 36, 129, 146, 186, 224, 243, 250, 325, 326, 345], "ζ = 3/8*": [32, 33, 48, 129, 145, 187, 221, 243, 250, 324, 326, 345], "ζ = 1/2": [35, 35, 53, 128, 144, 187, 219, 242, 250, 324, 326, 345]}}, "density_of_states": {"bin_width_cm-1": 20, "percent_of_modes": [0, 2, 5, 11, 3, 3, 6, 5, 8, 8, 6, 6, 7, 5, 1, 12, 7, 5]}, "mean_frequency_cm-1": 201, "mean_frequency_by_element_cm-1": {"Fe": 196, "Se": 155, "S": 260}, "debye_temperature_of_the_mean_frequency_K": 387, "widest_gap_cm-1": 17, "branch_groups": [{"branches": 9, "range_cm-1": [0, 286], "kinetic_energy_percent": {"Fe": 55, "Se": 33, "S": 12}}, {"branches": 3, "range_cm-1": [303, 354], "kinetic_energy_percent": {"S": 64, "Fe": 34}}], "zero_point_energy_meV_per_atom": 37.5, "vibrational_free_energy_meV_per_atom": {"50 K": 37, "100 K": 33, "200 K": 17, "298 K": -10, "600 K": -134, "1000 K": -358}, "vibrational_entropy_J_per_K_mol_atoms": {"50 K": 3.4, "100 K": 9.9, "200 K": 21.9, "298 K": 30.5, "600 K": 47.1, "1000 K": 59.7}, "isochoric_heat_capacity_J_per_K_mol_atoms": {"50 K": 5.9, "100 K": 13.4, "200 K": 20.5, "298 K": 22.8, "600 K": 24.4, "1000 K": 24.7}, "isochoric_specific_heat_at_298_K_J_per_g_K": 0.409, "mean_on_site_force_constant_N_per_m": {"Fe": 151, "Se": 139, "S": 144}, "rms_displacement_along_one_axis_at_298_K_Å": {"Fe": 0.111, "Se": 0.111, "S": 0.111}, "rms_displacement_along_one_axis_at_0_K_Å": {"Fe": 0.047, "Se": 0.044, "S": 0.052}, "rms_displacement_by_axis_at_298_K_Å": {"Fe": {"c": 0.13, "perpendicular to c": 0.099}, "Se": {"c": 0.108, "perpendicular to c": 0.113}, "S": {"c": 0.109, "perpendicular to c": 0.111}}}, "structure": {"cell": {"a": 3.865, "c": 5.261}, "sites": [["Fe", "2c", 0.5, 0, 0], ["Se", "1a", 0, 0, 0.277], ["S", "1b", 0.5, 0.5, 0.7657]], "relaxed_in": "r²SCAN+rVV10", "starting_structure": "a calculated one from the Alexandria database"}, "ground_state": {"method": "r²SCAN+rVV10", "program": "dft", "energy_above_hull_meV_per_atom": 0, "magnetic_order": "antiferromagnetic"}, "notes_on_the_results": {"notes": ["The zone's boundary is listed only where a wave doubles the cell. The softest mode there has 51% of its kinetic energy on Fe, 36% on Se and 13% on S, and moves the atoms mostly perpendicular to c.", "The displacements are rough, since they rest on long waves that slide layers, chains or molecules past one another.", "The forces are those of its calculated antiferromagnetic order at 0 K.", "The remaining notes are on the crystal's structure and ground state.", "The crystal's relaxation moved far from the starting structure.", "The crystal's relaxation began in space group Pm with 4 atoms in the primitive cell, and ended within 0.03 Å of the higher symmetry of space group P4mm.", "In its magnetic order, a distortion strains the crystal by up to 2.3%, which is averaged out in the structure that is given."]}, "run_times": {"this_property": ["r²SCAN+rVV10 single point, 33 runs (spin-polarised): from 15 s (8 atoms, 384 k-points) to 47 s (16 atoms, 192 k-points) on 16 vCPUs (AMD EPYC), summing to 19 min.", "PBEsol+U single point, 3 runs (8 atoms, spin-polarised): from 6 s (32 k-points, light settings) to 21 s (64 k-points) on 4 vCPUs (AMD EPYC), summing to 33 s.", "PBEsol+U relaxation, 2 runs (8 atoms, spin-polarised): 16 s (216 k-points, 2 steps) and 23 s (64 k-points, 11 steps) on 16 vCPUs (AMD EPYC).", "PBEsol+U search for the lowest filling of the orbitals (8 atoms, 16 k-points, spin-polarised, light settings): 15 s on 4 vCPUs (AMD EPYC).", "PBEsol+U single point with band energies (8 atoms, 216 k-points, bands at 117 k-points, spin-polarised): 19 s on 16 vCPUs (AMD EPYC).", "PBEsol+U single point with band energies, 2 runs (8 atoms, 216 k-points, spin-polarised): 19 s (bands at 11 k-points) and 25 s (bands at 28 k-points) on 4 vCPUs (AMD EPYC).", "PBEsol+U DFPT permittivity and Born charges with their ground state (8 atoms, 128 k-points, further k-points of its own for the field's response, spin-polarised): 71 s on 16 vCPUs (AMD EPYC).", "phonopy, phonon spectrum and thermal properties from given force constants (4 atoms): 2 s on 4 vCPUs (AMD EPYC).", "phonopy, phonon density of states from given force constants (4 atoms): 2 s on 4 vCPUs (AMD EPYC).", "phonopy, phonon dispersion from given force constants (4 atoms): 2 s on 4 vCPUs (AMD EPYC).", "Together these used 5.8 vCPU-hours."]}}